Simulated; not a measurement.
{"film": "amorphous In–Zn oxide (In:Zn = 1:2)", "defect": "an oxygen vacancy", "method": "Plane-wave PAW DFT in VASP 6.6.1, with the potentials In_d, Ga_d_GW, Zn, O and H, at 450 eV, in a periodic amorphous cell of about 72 metal atoms, made self-consistent at the one k-point (¼, ¼, ¼). Each run begins with a rough one in PBEsol, which in a charged cell gives a BRMIX warning, as it starts from neutral atoms. Every run is a single point at a structure that r²SCAN relaxed in our DFT code, in a cell that a learned potential had quenched. A defect's structure is a minimum from a search about one site. It needn't be the lowest there, nor its charge the stable one. The cell has one defect for about 100 O, and a uniform background cancels any charge. Its O are matched to the perfect film's by the least movement, which also names any vacant site, and a distance from the defect is from the nearest of that site and its H. The O K edge is the absorption of X-rays by one O's 1s electron, in the dipole approximation, as the mean of three polarisations. The cell is made self-consistent, without spin, with a whole 1s electron or half of one taken from that O and from the cell, in the meta-GGA r²SCAN or LAK. With that density held, the empty levels are found at four special k-points. A line's energy is its level, plus the cost in total energy of the whole hole in the same functional, plus one constant for each method, which puts crystalline ZnO's highest peak at 537.6 eV, the median of seven published spectra, which span 1.1 eV. Lines are Gaussians, 1 eV wide at half height, and there are no vibrations or excitations of a second electron. Everything is for 528 to 548 eV. The edge is where the cross-section first reaches 0.25 Mb, the mean energy is weighted by it, and a peak is a maximum that stands out by 3% of the highest. An initial-state shift is the depth of r²SCAN's 1s level with no hole, less the mean in the perfect cell. For that, the levels of the half of the atoms that lie furthest from the defect are aligned with the perfect cell's. The O is the hydroxyl's, or at a vacancy the one within 4 Å whose level the vacancy changes most, up or down. It's compared with the O at the same site of the perfect film. A film's spectrum would be the mean over all its O. In, Ga and Zn count as bonded to O within 2.65, 2.35 and 2.5 Å, and to H within 2.45, 2.2 and 2.25, and H to O within 1.3.", "film's_making": "The film is modelled by 7 cubic, periodic and stoichiometric cells of 156 atoms, with no surface and no hydrogen of their own. A learned potential cooled each from a melt, at 10 K/ps from 1,900 to 700 K, at no pressure. 1 more of this film's cells was dropped for beginning to crystallise. r²SCAN relaxed the cells to zero pressure, though a cube keeps a shear stress of about 1 GPa, and aged them: it put a vacancy (neutral, and +2) or a proton at each O, or a hydride beside each metal atom, relaxed, undid that and relaxed again, and kept any form that was over 0.04 eV lower with no O–O or metal–metal bond. A wider search can still find lower ones. A sputtered or ALD film isn't made so, and its structure may differ.", "known_errors": "At three sites in r²SCAN with a whole hole, a 3×3×3 mesh in place of the four k-points changed the cross-section by 1% on average, and moved the edge and peaks by at most 0.1 eV, though a faint peak can come or go. No larger cell was tried, and no second code has repeated a spectrum.", "lab_check": "Six measured peaks of crystalline β-Ga₂O₃, In₂O₃ and Mg(OH)₂ were compared with our nearest ones. On the scale that we had fixed beforehand, from the highest peaks of ZnO and MgO, r²SCAN's with a whole hole were 1.0 eV off on average, or 30% of the peaks' spacing, which misses our bar of 15%. That matched different peaks of MgO, so after seeing the spectra we set the scale here on ZnO alone. On it the miss is 0.5 eV (15%) with a whole hole in either functional, which is no fresh test. Half a hole does as well on the oxides, but gives no separate first peak in the hydroxide. The heights weren't checked, and we found no measured spectrum of a film like these or of a defect.", "series": "O K edges: oxygen vacancies in amorphous In–Zn oxide (In:Zn = 1:2)", "cell": {"name": "cell 2, site 138", "atoms_with_no_defect": "In24 Zn48 O84", "side_Å": 12.53, "film's_density_g/cm³": 6.17}, "charge": "0", "metals_about_the_vacant_site_in_the_perfect_film": "InZn3", "atoms_within_4_Å_of_the_defect_or_described_below,_by_their_numbers_in_this_cell,_xyz_in_Å": "the vacant site: 0.00 0.00 0.00; In 14: -0.55 -1.08 -1.52; Zn 52: 0.04 1.74 -1.06; Zn 68: 1.59 -0.38 1.94; Zn 29: -1.38 1.36 1.68; O 131: 0.24 0.88 2.58; O 127: 1.92 2.06 -0.36; O 128: -1.20 2.63 0.29; O 103: -2.62 -1.15 -0.85; O 133: -0.40 -3.03 -0.51; O 129: -1.28 -1.77 2.26; O 106: 1.91 -2.25 1.35; Zn 42: -2.89 -1.18 1.11; Zn 48: 0.03 -3.02 1.38; O 91: 1.44 -2.10 -2.47; O 126: -3.14 0.62 1.86; O 152: 3.34 0.31 1.72; Zn 47: -0.42 -0.67 3.79; In 15: 3.79 0.94 -0.23; O 138: -0.23 3.16 -2.41; Zn 69: 1.91 3.28 1.20", "about_this_form": ["This form is a minimum in r²SCAN, but not in HSE06. Relaxing it in HSE06 in our DFT code led to another structure, with a move of 0.7 Å. All values here, HSE06's included, are at r²SCAN's structure.", "In r²SCAN this form's highest filled level lies 0.3 to 0.7 eV under the conduction edge. ", "The perfect film here is a lower form of the cell, to which the search for this defect led.", "The film doesn't go back once this defect is undone, so its changes include a lasting rearrangement."], "O": "atom 131", "is": "the most changed O within 4 Å", "neighbours_(and_how_many_O_each_metal_has)": "Zn at 1.91 Å (3 O), Zn at 1.95 Å (4 O), Zn at 2.00 Å (4 O), Zn at 2.07 Å (5 O)", "from_the_defect_Å": 2.73, "in_the_perfect_film": "Zn at 1.96 Å (4 O), Zn at 1.97 Å (4 O), Zn at 1.99 Å (4 O), Zn at 2.04 Å (4 O)", "moved_from_there_Å": 0.15, "initial-state_shift_in_r²SCAN_eV": 0.61, "of_which_the_change_from_the_perfect_film_eV": 0.64, "absorption_in_the_perfect_film": {"cross-section_in_Mb_at_every_0.5_eV_from_528_eV": {"r²SCAN, whole hole": "0.00 0.00 0.00 0.00 0.00 0.02 0.05 0.10 0.19 0.35 0.62 0.91 1.08 1.13 1.10 1.00 0.84 0.75 0.72 0.61 0.49 0.48 0.56 0.59 0.58 0.56 0.50 0.48 0.49 0.49 0.46 0.43 0.41 0.41 0.40 0.38 0.36 0.33 0.35 0.40 0.43", "r²SCAN, half a hole": "0.00 0.00 0.00 0.01 0.02 0.05 0.09 0.14 0.24 0.38 0.58 0.78 0.92 1.10 1.23 1.17 1.07 1.05 0.92 0.69 0.58 0.64 0.70 0.72 0.71 0.65 0.61 0.60 0.61 0.61 0.59 0.54 0.51 0.50 0.47 0.43 0.39 0.39 0.43 0.46 0.49", "LAK, whole hole": "0.00 0.00 0.00 0.00 0.00 0.02 0.05 0.12 0.22 0.40 0.68 0.94 1.07 1.09 1.06 0.94 0.79 0.70 0.66 0.57 0.46 0.47 0.54 0.57 0.56 0.54 0.49 0.46 0.47 0.46 0.44 0.41 0.40 0.40 0.39 0.38 0.35 0.33 0.36 0.41 0.43"}, "peaks_in_eV_(and_Mb)": {"r²SCAN, whole hole": "534.5 (1.13), 539.5 (0.59)", "r²SCAN, half a hole": "535.1 (1.23), 539.7 (0.73)", "LAK, whole hole": "534.4 (1.10), 539.4 (0.57)"}, "edge_eV": {"r²SCAN, whole hole": 532.22, "r²SCAN, half a hole": 532.06, "LAK, whole hole": 532.13}, "mean_energy_eV": {"r²SCAN, whole hole": 538.67, "r²SCAN, half a hole": 538.87, "LAK, whole hole": 538.62}}, "absorption_with_the_defect": {"cross-section_in_Mb_at_every_0.5_eV_from_528_eV": {"r²SCAN, whole hole": "0.00 0.00 0.00 0.00 0.00 0.00 0.02 0.07 0.19 0.43 0.79 1.04 1.01 0.95 0.99 0.96 0.82 0.76 0.77 0.75 0.62 0.48 0.44 0.45 0.50 0.55 0.56 0.53 0.47 0.44 0.45 0.45 0.42 0.42 0.42 0.39 0.38 0.38 0.37 0.39 0.39", "r²SCAN, half a hole": "0.00 0.00 0.00 0.00 0.00 0.02 0.06 0.13 0.25 0.47 0.77 0.91 0.92 1.00 1.10 1.03 0.97 1.01 1.05 0.93 0.72 0.58 0.56 0.59 0.64 0.68 0.69 0.62 0.57 0.55 0.55 0.52 0.53 0.52 0.48 0.45 0.44 0.43 0.45 0.45 0.42", "LAK, whole hole": "0.00 0.00 0.00 0.00 0.00 0.00 0.02 0.09 0.24 0.52 0.87 1.02 0.96 0.91 0.95 0.91 0.78 0.73 0.74 0.70 0.58 0.46 0.43 0.44 0.48 0.52 0.53 0.51 0.45 0.42 0.43 0.43 0.41 0.41 0.41 0.38 0.38 0.37 0.36 0.38 0.38"}, "peaks_in_eV_(and_Mb)": {"r²SCAN, whole hole": "533.6 (1.06), 535.1 (1.00), 540.9 (0.56)", "r²SCAN, half a hole": "535.0 (1.10), 536.9 (1.05), 540.8 (0.69)", "LAK, whole hole": "533.5 (1.02), 535.1 (0.95), 541.0 (0.53)"}, "edge_eV": {"r²SCAN, whole hole": 532.15, "r²SCAN, half a hole": 532.0, "LAK, whole hole": 532.02}, "mean_energy_eV": {"r²SCAN, whole hole": 538.69, "r²SCAN, half a hole": 538.87, "LAK, whole hole": 538.61}}, "change_from_the_perfect_film_eV": {"edge": {"r²SCAN, whole hole": -0.06, "r²SCAN, half a hole": -0.06, "LAK, whole hole": -0.11}, "mean energy": {"r²SCAN, whole hole": 0.01, "r²SCAN, half a hole": -0.01, "LAK, whole hole": -0.01}}, "run_times": ["r²SCAN ground state, with core levels and field gradients, in VASP, 2 runs (155 to 156 atoms): 553 to 655 s each on 16 vCPUs (AMD EPYC, Intel Xeon).", "r²SCAN single point with a core hole, and its absorption at that density, in VASP, 2 runs (155 to 156 atoms): 1,222 to 1,343 s each on 16 vCPUs (AMD EPYC).", "r²SCAN single point with half a core hole, and its absorption at that density, in VASP, 2 runs (155 to 156 atoms): 1,464 to 2,274 s each on 16 vCPUs (AMD EPYC).", "LAK single point with a core hole, and its absorption at that density, in VASP, 2 runs (155 to 156 atoms): 1,383 to 2,099 s each on 16 vCPUs (Intel Xeon).", "LAK ground state, with core levels and field gradients, in VASP, 2 runs (155 to 156 atoms): 606 to 740 s each on 16 vCPUs (AMD EPYC)."]}